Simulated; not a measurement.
{"formula": "RhPt6Au", "space_group": "P4/mmm", "property": "relaxed structure and formation energy", "method": {"name": "r²SCAN", "program": "dft", "known_error": "On alloys and other crystals with few anions or none in our tests, it missed measured formation enthalpies by 0.05 eV per atom and volumes by 1.5% on average. Its competing phases and elements may have used any of our builds. Put on one zero, their energies agreed within 0.13 meV per atom in nine of ten, but about one magnetic run in fifty ended in another state."}, "notes": ["A learned potential took the relaxation's first steps, and DFT finished it. No distortion of lower symmetry was looked for, except any that an order of spins or orbitals brings, so the crystal may be unstable against one.", "The values with spin–orbit coupling rest on a further run, with no atom moved and the spins started along c. All the others leave it out.", "The hull is built from a list of measured and predicted phases of these elements, in the same method. Most of those were relaxed by a learned potential and then loosely by DFT, which in a few left the potential's cell as it was.", "In our tests the cohesive energies of 22 transition metals missed by 0.4 eV per atom on average, and a compound carries its elements' errors in proportion.", "The states at the Fermi level are averaged over about 0.1 eV.", "A label such as Pt1 counts that element's sites, in the structure's order.", "The formation energy is relative to fcc Rh, fcc Pt and fcc Au.", "Our list of phases has no other structure of this formula, so none was compared.", "The magnetic orders were compared without spin–orbit coupling, which is strong on Rh, and can change which is lowest.", "r²SCAN can give a metal moments that are too large, or that the real one lacks, and can choose the wrong order."], "values": {"formation_energy_eV_per_atom": 0.012, "energy_above_hull_meV_per_atom": 25, "cohesive_energy_eV_per_atom": 5.36, "band_gap_eV": 0.0, "states_at_fermi_level_per_eV_per_atom": 1.02, "unenhanced_sommerfeld_coefficient_mJ_per_K2_per_mol_of_atoms": 2.4, "density_g_per_cm3": 19.78, "volume_Å3_per_atom": 15.43, "magnetic_order": "ferromagnetic", "kind_of_order_is_decided_in_this_method": true, "net_moment_μB_per_formula_unit": 3.37, "formation_energy_with_spin_orbit_eV_per_atom": 0.012, "band_gap_with_spin_orbit_eV": 0.0, "states_at_fermi_level_with_spin_orbit_per_eV_per_atom": 1.13, "dimensions_of_bonding": 3, "is_polar": false, "nearest_neighbours_Å": {"Pt–Pt": 2.75, "Rh–Pt": 2.75, "Pt–Au": 2.8}, "neighbours": {"Rh": "12 Pt (8 at 2.75 and 4 at 2.80 Å) [cuboctahedron]", "Pt1": "8 Pt at 2.75 Å and 4 Rh at 2.80 Å [cuboctahedron]", "Pt2": "4 Au at 2.80 Å and 8 Pt at 2.83 Å [cuboctahedron]", "Pt3": "2 Rh at 2.75 Å, 8 Pt (2 at 2.75, 4 at 2.80 and 2 at 2.83 Å) and 2 Au at 2.83 Å [cuboctahedron]", "Au": "12 Pt (4 at 2.80 and 8 at 2.83 Å) [cuboctahedron]"}, "shortest_distances_of_other_pairs_Å": {"Rh–Au": 3.95, "Rh–Rh": 3.95, "Au–Au": 3.95}, "lowest_mixture_of_other_formulas": [{"formula": "RhPt4", "space_group": "I4/m", "share_of_atoms": 0.625, "formation_energy_eV_per_atom": -0.02, "structure_is_from": "Alexandria"}, {"formula": "Pt", "share_of_atoms": 0.25}, {"formula": "Au", "share_of_atoms": 0.125}], "energy_above_that_mixture_meV_per_atom": 25}, "structure": {"cell": {"a": 3.953, "c": 7.9}, "sites": [["Rh", "1a", 0, 0, 0], ["Pt", "1c", 0.5, 0.5, 0], ["Pt", "1d", 0.5, 0.5, 0.5], ["Pt", "4i", 0, 0.5, 0.2428], ["Au", "1b", 0, 0, 0.5]], "relaxed_in": "r²SCAN", "before_relaxation": {"source": "a calculated one from the Alexandria database", "space_group": "P4/mmm", "cell": {"a": 3.989, "c": 7.938}, "sites": [["Rh", "1a", 0, 0, 0], ["Pt", "1c", 0.5, 0.5, 0], ["Pt", "1d", 0.5, 0.5, 0.5], ["Pt", "4i", 0, 0.5, 0.2431], ["Au", "1b", 0, 0, 0.5]]}}, "run_times": {"relaxation_and_ground_state": ["The learned potential PET-MAD, first guess at the structure, which DFT may not use (8 atoms): 10 s on 4 vCPUs (AMD EPYC).", "r²SCAN single point, 10 runs: from 8 s (8 atoms, 64 k-points, spin-polarised) to 39 s (16 atoms, 192 k-points, spin-polarised, light settings) on 4 vCPUs (AMD EPYC), summing to 3.4 min.", "r²SCAN single point, 7 runs (spin-polarised): from 10 s (16 atoms, 196 k-points, light settings) to 76 s (32 atoms, 196 k-points) on 16 vCPUs (AMD EPYC), summing to 3.3 min.", "r²SCAN relaxation, 5 runs (spin-polarised, 4 steps): from 11 s (8 atoms, 294 k-points) to 1.9 min (32 atoms, 196 k-points) on 16 vCPUs (AMD EPYC), summing to 3.0 min.", "r²SCAN relaxation (16 atoms, 196 k-points, spin-polarised, 6 steps): 5.4 min on 16 vCPUs (AMD EPYC).", "r²SCAN relaxation (32 atoms, 196 k-points, spin-polarised, 4 steps): 17 min on 32 vCPUs (AMD EPYC).", "r²SCAN single point, 2 runs (16 atoms, 392 k-points, spin-polarised): 2.3 to 2.5 min each on 16 vCPUs (AMD EPYC).", "r²SCAN single point (32 atoms, 196 k-points, spin-polarised): 7.1 min on 32 vCPUs (AMD EPYC).", "r²SCAN single point with band energies (8 atoms, 784 k-points, bands at 186 k-points, spin-polarised): 13 s on 16 vCPUs (AMD EPYC).", "r²SCAN single point with density of states (8 atoms, 144 k-points, 1,152-point k-mesh for the density of states, spin-polarised): 11 s on 16 vCPUs (AMD EPYC).", "r²SCAN+SOC single point with density of states (8 atoms, 144 k-points, 1,152-point k-mesh for the density of states): 42 s on 16 vCPUs (AMD EPYC).", "Together these used 18 vCPU-hours."]}}